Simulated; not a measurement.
{"formula": "La4AlSi3", "space_group": "Pmm2", "property": "surface energy and work function", "of": {"face": "(0 0 1)", "terminations": ["La, with Si at 0.87 Å, Si at 2.35 Å, La at 3.22 Å and La at 5.66 Å beneath it as cut", "La, with Al at 0.95 Å beneath it as cut"]}, "method": {"name": "r²SCAN on a slab", "program": "dft", "known_error": "In our r²SCAN tests on four faces of Fe and Ni, work functions were 0.25 to 1.0 eV too low, and Fe's mean surface energy matched measurement; other magnets' are untested."}, "notes": ["The slab was started in the crystal's magnetic order, and no other was tried at the face.", "The surface stress is rough: in our test on one face of a metal, it went from 0.8 to 1.9 N/m with the mesh and the thickness.", "The cut breaks 21.4 La–La (3.95 Å), 5.3 La–Al (3.44 Å) and 5.3 La–Si (3.35 Å) bonds per nm², for the two new faces together.", "The slab's two sides differ, so its energy and stress are their means, and any pair of numbers is in the order of the terminations.", "The slab is bare and stoichiometric. A learned potential (PET-OMat) chose its cut and starting positions, from which r²SCAN relaxed it, with its middle held. A reconstruction may have been missed, and no other thickness was tried.", "The remaining notes are on the crystal's structure and ground state.", "r²SCAN can give a metal moments that are too large, or that the real one lacks, and can choose the wrong order."], "structure": {"cell": {"a": 4.084, "b": 4.577, "c": 11.503}, "sites": [["La", "1a", 0, 0, 0], ["La", "1b", 0, 0.5, 0.4922], ["La", "1c", 0.5, 0, 0.2798], ["La", "1d", 0.5, 0.5, 0.784], ["Al", "1a", 0, 0, 0.701], ["Si", "1b", 0, 0.5, 0.2043], ["Si", "1c", 0.5, 0, 0.5684], ["Si", "1d", 0.5, 0.5, 0.0756]], "relaxed_in": "r²SCAN", "starting_structure": "a calculated one from the Alexandria database", "slab": {"atoms": 8, "thickness_A": 11.5, "surface_cell": {"a": 4.08, "b": 4.58, "gamma": 90.0}}}, "values": {"mean_surface_energy_J_per_m2": 0.66, "work_function_eV": [2.2, 2.28], "mean_tensile_surface_stress_averaged_over_directions_N_per_m": 1.2, "outer_atoms_move_out_from_slab_middle_A": [{"La": -0.09}, {"La": -0.13}]}, "ground_state": {"method": "r²SCAN", "program": "dft", "energy_above_hull_meV_per_atom": 17, "magnetic_order": "ferrimagnetic", "kind_of_order_is_decided_in_this_method": false}, "notes_on_the_results": {"notes": ["Another cut of this face gives 0.67 J/m², as the mean of its two sides."]}, "run_times": {"this_property": ["The learned potential PET-OMat, first guess at the structure, which DFT may not use (8 atoms): 12 s on 4 vCPUs (Intel Xeon).", "The learned potential PET-OMat, screening and relaxations of candidate slabs, 3 runs (at most 96 atoms): from 21 s (1 face) to 1.9 min (12 faces) on 16 vCPUs (AMD EPYC), summing to 2.7 min.", "r²SCAN relaxation in a fixed cell, 4 runs (spin-polarised, cell with vacuum): from 32 s (8 atoms, 72 k-points, 5 steps) to 3.6 min (24 atoms, 32 k-points, 5 steps) on 16 vCPUs, summing to 7.8 min.", "r²SCAN single point, 7 runs (spin-polarised): from 30 s (8 atoms, 1,050 k-points) to 3.9 min (24 atoms, 60 k-points, cell with vacuum) on 16 vCPUs, summing to 10 min.", "Together these used 5.5 vCPU-hours.", "These runs were for 4 cuts of its faces together."]}}